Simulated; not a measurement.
{"formula": "LaFeGa", "space_group": "C2/m", "property": "Bader charges", "method": {"name": "r²SCAN, with Bader's analysis of the density", "program": "our DFT code", "known_error": "In our tests on over 100 crystals, our DFT code's and VASP's mean charges of an element differed by 0.01 e in the median, and by about 0.3 e at most, in perchlorates, where our DFT code's match a calculation with all the electrons."}, "notes": ["A Bader charge is not an oxidation state: in a salt it's usually smaller, and in an alloy it also counts how the atoms share the space.", "Our own script averages the atoms' charges, and gives any maximum of the density on a bond between two like atoms of a non-metal or metalloid to those atoms.", "Electrons between the atoms, as in an electride, count as an atom's unless the density has a maximum there.", "The remaining notes are on the crystal's structure and ground state.", "r²SCAN puts the magnetic metals Cr, Fe and Co too low in energy beside many of their compounds, so one that has been made can seem unstable, most of all where that element is among its competing phases.", "r²SCAN can give a metal moments that are too large, or that the real one lacks, and can choose the wrong order."], "structure": {"cell": {"a": 11.953, "b": 4.213, "c": 5.271, "beta": 102.53}, "sites": [["La", "4i", 0.114, 0, 0.3294], ["Fe", "4i", 0.2081, 0, 0.8999], ["Ga", "4i", 0.4059, 0, 0.1735]], "relaxed_in": "r²SCAN", "starting_structure": "a calculated one from the Alexandria database"}, "values": {"mean_charges_e": {"La": 1.24, "Fe": -0.49, "Ga": -0.75}, "mean_basin_volumes_Å3": {"La": 24.2, "Fe": 17.4, "Ga": 23.2}}, "ground_state": {"method": "r²SCAN", "program": "our DFT code", "energy_above_hull_meV_per_atom": 184, "magnetic_order": "ferromagnetic"}, "run_times": {"this_property": ["Our DFT code, r²SCAN single point with Bader charges (6 atoms, 768 k-points, spin-polarised): 82 s on 16 vCPUs (Intel Xeon)."]}}